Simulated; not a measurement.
{"material": "monolayer h-BN on Nb(110)", "family": "monolayer boron nitride on conductors", "design": {"channel": "h-BN", "contact": "Nb", "face": null}, "system": "monolayer h-BN on Nb(110)", "channel": "h-BN", "contact": "Nb", "contact_structure": "bcc", "contact_face": "(110)", "method": "One unstrained sheet on a slab of the contact, relaxed in r²SCAN+rVV10 by our DFT code, with 0.1 eV of Gaussian smearing, from a structure that the learned potential PET-MAD had chosen and relaxed. The free sheet's HSE06 band edges, with spin–orbit shifts from r²SCAN in VASP, are placed by the electrostatic potential at the sheet's innermost atoms. The values are the cells' weighted mean.", "check_against_measurements": {"summary": "Against published spectra on nine clean conductors (graphite, and faces of Cu, Ni, Pt, Ir, Rh and Ru, such as those of Fernandez et al.), the hole barriers were all too low, by 0.49 eV on average. The change from one contact to another was 0.40 eV off (root mean square), against 0.93 for predicting no change, or 0.39 against 0.52 without Ni. Rh counts at the upper of its two bands, and Ru at an upper band that was read by eye from a figure of Brugger et al. (2008). With the value that they state, the change is 1.14 eV off, against 1.44. A tenth measured contact gave no result. The other properties, the metallic compounds and the layered conductors but graphite weren't compared. These figures are from single relaxations, with no second start close to the contact.", "properties": {"hole barrier": {"bar": "missed, with an error in a change of 1.14 eV if Ru counts at its source's own value, against a bar of 0.40 and 1.44 for predicting no change, though the least resolved change rests on the 0.40 eV that its upper band gives", "least_change_taken_as_resolved": "0.4 eV"}}}, "known_limit": "A grown sheet's large moiré, with its tightly and loosely bound regions, isn't represented. Free h-BN's calculated conduction edge lies at Γ and near the vacuum level, so it is probably a diffuse state outside the sheet, which a contact would move. It was shifted rigidly all the same. The barrier to the sheet's own band at K is about 0.5 eV higher.", "limits": "This is an ideal, clean and static contact to an undoped sheet, unlike a metal that is evaporated straight onto one. The free sheet's edges are moved rigidly, which leaves out the contact's screening of the gap and the mixing of their states. Barriers read from transistors can be far lower. Only pure Fe, Co and Ni have spin, and no charge density wave is looked for, though a contact's free top layer can relax into one. The sheet can shift one thin slab's work function by up to about 0.3 eV.", "caution": "Some of these results are doubtful; see the notes after them.", "definitions": "The electron barrier is the sheet's conduction edge less the Fermi level, and the hole barrier the Fermi level less its valence edge. The spacing is between the two facing planes of atoms. The work of separation parts the two without letting either relax.", "free_sheet": {"structure": "honeycomb", "lattice_A": [2.499, 2.499], "ionisation_energy_eV": 6.576, "electron_affinity_eV": 0.955}, "values": {"electron_barrier_eV": 1.882, "hole_barrier_eV": 3.738, "work_function_of_slab_underside_eV": 4.678, "vacuum_level_change_on_adding_sheet_eV": -1.392, "rigid_work_of_separation_J_per_m2": 0.963, "spacing_between_outer_planes_A": 2.453}, "cells": [{"contact_thickness": "4 planes", "contact_strains": [0.0168, -0.0181], "area_A2": 91.97, "weight": 0.5, "values": {"electron_barrier_eV": 1.893, "hole_barrier_eV": 3.727, "work_function_of_slab_underside_eV": 4.678, "vacuum_level_change_on_adding_sheet_eV": -1.382, "rigid_work_of_separation_J_per_m2": 0.947, "spacing_between_outer_planes_A": 2.489}, "largest_force_eV_per_A": 0.036, "structure_from_learned_potential": {"cell_A": [[-1.25, 6.494, 0.0], [-13.747, -2.165, 0.0], [0.0, 0.0, 23.87]], "symbols": ["B", "N", "B", "N", "B", "N", "B", "N", "B", "N", "B", "N", "B", "N", "B", "N", "B", "N", "B", "N", "B", "N", "B", "N", "B", "N", "B", "N", "B", "N", "B", "N", "B", "N", "Nb", "Nb", "Nb", "Nb", "Nb", "Nb", "Nb", "Nb", "Nb", "Nb", "Nb", "Nb", "Nb", "Nb", "Nb", "Nb", "Nb", "Nb", "Nb", "Nb", "Nb", "Nb", "Nb", "Nb", "Nb", "Nb", "Nb", "Nb", "Nb", "Nb", "Nb", "Nb", "Nb", "Nb", "Nb", "Nb", "Nb", "Nb", "Nb", "Nb", "Nb", "Nb", "Nb", "Nb", "Nb", "Nb", "Nb", "Nb"], "positions_A": [[-18.624, 3.045, 16.054], [-18.639, 4.522, 16.094], [-19.947, 5.249, 16.075], [-19.926, 6.699, 16.271], [-16.121, 3.063, 16.474], [-16.131, 4.514, 16.568], [-17.381, 5.22, 16.369], [-17.378, 6.655, 16.371], [-18.634, 7.388, 16.053], [-18.608, 8.844, 16.274], [-13.653, 3.081, 16.442], [-13.661, 4.53, 16.399], [-14.896, 5.264, 16.503], [-14.9, 6.714, 16.522], [-16.15, 7.407, 16.606], [-16.136, 8.838, 16.711], [-11.089, 3.094, 16.106], [-11.096, 4.549, 16.353], [-12.379, 5.237, 16.166], [-12.395, 6.688, 16.262], [-13.66, 7.431, 16.191], [-13.635, 8.894, 16.279], [-8.618, 3.058, 16.64], [-8.626, 4.506, 16.636], [-9.873, 5.25, 16.584], [-9.888, 6.685, 16.723], [-11.124, 7.39, 16.426], [-11.101, 8.826, 16.405], [-6.165, 3.077, 16.49], [-6.162, 4.525, 16.349], [-7.401, 5.253, 16.486], [-7.423, 6.698, 16.49], [-8.64, 7.42, 16.765], [-8.624, 8.857, 16.87], [-9.27, -1.518, 14.012], [-11.664, -0.171, 13.91], [-4.567, -0.605, 13.897], [-7.161, 0.532, 14.096], [-9.699, 1.937, 13.973], [-12.451, 2.926, 13.96], [0.011, -0.045, 14.091], [-2.621, 1.377, 13.976], [-5.24, 2.544, 13.969], [-7.787, 3.885, 14.023], [-0.541, 3.121, 14.021], [-3.27, 4.542, 13.943], [-10.102, 3.427, 11.633], [-11.456, -1.804, 11.633], [-5.52, 4.149, 11.633], [-6.873, -1.082, 11.633], [-9.477, 0.18, 11.633], [-12.081, 1.443, 11.633], [-0.937, 4.87, 11.633], [-2.291, -0.361, 11.633], [-4.895, 0.902, 11.633], [-7.498, 2.165, 11.633], [-0.312, 1.623, 11.633], [-2.916, 2.886, 11.633], [-9.789, 1.804, 9.251], [-12.393, 3.066, 9.251], [-5.207, 2.525, 9.251], [-7.811, 3.788, 9.251], [-9.165, -1.443, 9.251], [-11.768, -0.18, 9.251], [-0.625, 3.247, 9.251], [-3.228, 4.51, 9.251], [-4.582, -0.722, 9.251], [-7.186, 0.541, 9.251], [0.0, 0.0, 9.251], [-2.604, 1.263, 9.251], [-9.477, 0.18, 7.0], [-12.081, 1.443, 7.0], [-4.895, 0.902, 7.0], [-7.498, 2.165, 7.0], [-10.102, 3.427, 7.0], [-11.456, -1.804, 7.0], [-0.312, 1.623, 7.0], [-2.916, 2.886, 7.0], [-5.52, 4.149, 7.0], [-6.873, -1.082, 7.0], [-0.937, 4.87, 7.0], [-2.291, -0.361, 7.0]]}, "structure_after_dft": {"cell_A": [[-1.25, 6.494, 0.0], [-13.747, -2.165, 0.0], [0.0, 0.0, 23.87]], "symbols": ["B", "N", "B", "N", "B", "N", "B", "N", "B", "N", "B", "N", "B", "N", "B", "N", "B", "N", "B", "N", "B", "N", "B", "N", "B", "N", "B", "N", "B", "N", "B", "N", "B", "N", "Nb", "Nb", "Nb", "Nb", "Nb", "Nb", "Nb", "Nb", "Nb", "Nb", "Nb", "Nb", "Nb", "Nb", "Nb", "Nb", "Nb", "Nb", "Nb", "Nb", "Nb", "Nb", "Nb", "Nb", "Nb", "Nb", "Nb", "Nb", "Nb", "Nb", "Nb", "Nb", "Nb", "Nb", "Nb", "Nb", "Nb", "Nb", "Nb", "Nb", "Nb", "Nb", "Nb", "Nb", "Nb", "Nb", "Nb", "Nb"], "positions_A": [[-18.544, 3.028, 16.164], [-18.552, 4.502, 16.17], [-19.834, 5.229, 16.272], [-19.833, 6.684, 16.331], [-16.003, 3.052, 16.192], [-15.997, 4.506, 16.358], [-17.271, 5.206, 16.31], [-17.277, 6.639, 16.34], [-18.546, 7.369, 16.012], [-18.512, 8.833, 16.218], [-13.521, 3.08, 16.241], [-13.525, 4.532, 16.201], [-14.759, 5.264, 16.324], [-14.765, 6.717, 16.418], [-16.034, 7.388, 16.527], [-16.01, 8.811, 16.431], [-10.933, 3.104, 16.052], [-10.944, 4.564, 16.314], [-12.217, 5.256, 16.057], [-12.258, 6.706, 16.263], [-13.508, 7.45, 16.196], [-13.49, 8.911, 16.238], [-8.504, 3.057, 16.786], [-8.513, 4.496, 16.857], [-9.742, 5.245, 16.678], [-9.768, 6.683, 16.832], [-10.988, 7.399, 16.498], [-10.971, 8.832, 16.448], [-6.042, 3.07, 16.67], [-6.035, 4.51, 16.592], [-7.271, 5.229, 16.741], [-7.287, 6.675, 16.705], [-8.519, 7.403, 16.895], [-8.512, 8.841, 16.977], [-9.177, -1.538, 13.988], [-11.643, -0.156, 13.864], [-4.585, -0.598, 13.889], [-7.17, 0.508, 13.925], [-9.677, 1.893, 13.919], [-12.371, 2.96, 13.907], [0.002, -0.014, 13.999], [-2.608, 1.424, 13.904], [-5.23, 2.506, 13.96], [-7.783, 3.836, 13.831], [-0.597, 3.241, 14.097], [-3.302, 4.524, 13.903], [-10.102, 3.427, 11.64], [-11.456, -1.804, 11.64], [-5.52, 4.149, 11.64], [-6.873, -1.082, 11.64], [-9.477, 0.18, 11.64], [-12.081, 1.443, 11.64], [-0.937, 4.87, 11.64], [-2.291, -0.361, 11.64], [-4.895, 0.902, 11.64], [-7.498, 2.165, 11.64], [-0.312, 1.623, 11.64], [-2.916, 2.886, 11.64], [-9.789, 1.804, 9.301], [-12.393, 3.066, 9.301], [-5.207, 2.525, 9.301], [-7.811, 3.788, 9.301], [-9.165, -1.443, 9.301], [-11.768, -0.18, 9.301], [-0.625, 3.247, 9.301], [-3.228, 4.51, 9.301], [-4.582, -0.722, 9.301], [-7.186, 0.541, 9.301], [0.0, 0.0, 9.301], [-2.604, 1.263, 9.301], [-9.477, 0.18, 7.064], [-12.081, 1.443, 7.064], [-4.895, 0.902, 7.064], [-7.498, 2.165, 7.064], [-10.102, 3.427, 7.064], [-11.456, -1.804, 7.064], [-0.312, 1.623, 7.064], [-2.916, 2.886, 7.064], [-5.52, 4.149, 7.064], [-6.873, -1.082, 7.064], [-0.937, 4.87, 7.064], [-2.291, -0.361, 7.064]]}}, {"contact_thickness": "5 planes", "contact_strains": [0.0168, -0.0181], "area_A2": 91.97, "weight": 0.5, "values": {"electron_barrier_eV": 1.871, "hole_barrier_eV": 3.749, "work_function_of_slab_underside_eV": 4.677, "vacuum_level_change_on_adding_sheet_eV": -1.402, "rigid_work_of_separation_J_per_m2": 0.978, "spacing_between_outer_planes_A": 2.418}, "largest_force_eV_per_A": 0.039, "structure_from_learned_potential": {"cell_A": [[-1.25, 6.494, 0.0], [-13.747, -2.165, 0.0], [0.0, 0.0, 26.226]], "symbols": ["B", "N", "B", "N", "B", "N", "B", "N", "B", "N", "B", "N", "B", "N", "B", "N", "B", "N", "B", "N", "B", "N", "B", "N", "B", "N", "B", "N", "B", "N", "B", "N", "B", "N", "Nb", "Nb", "Nb", "Nb", "Nb", "Nb", "Nb", "Nb", "Nb", "Nb", "Nb", "Nb", "Nb", "Nb", "Nb", "Nb", "Nb", "Nb", "Nb", "Nb", "Nb", "Nb", "Nb", "Nb", "Nb", "Nb", "Nb", "Nb", "Nb", "Nb", "Nb", "Nb", "Nb", "Nb", "Nb", "Nb", "Nb", "Nb", "Nb", "Nb", "Nb", "Nb", "Nb", "Nb", "Nb", "Nb", "Nb", "Nb", "Nb", "Nb", "Nb", "Nb", "Nb", "Nb", "Nb", "Nb", "Nb", "Nb", "Nb", "Nb"], "positions_A": [[-21.225, 4.308, 18.424], [-21.24, 5.782, 18.46], [-22.547, 6.51, 18.439], [-22.526, 7.96, 18.63], [-18.722, 4.325, 18.833], [-18.732, 5.776, 18.926], [-19.982, 6.482, 18.73], [-19.979, 7.917, 18.728], [-21.235, 8.65, 18.413], [-21.209, 10.106, 18.633], [-16.254, 4.344, 18.8], [-16.262, 5.792, 18.757], [-17.497, 6.526, 18.861], [-17.501, 7.975, 18.88], [-18.751, 8.669, 18.964], [-18.737, 10.1, 19.066], [-13.692, 4.356, 18.468], [-13.698, 5.81, 18.712], [-14.981, 6.499, 18.526], [-14.996, 7.951, 18.618], [-16.262, 8.693, 18.549], [-16.237, 10.155, 18.638], [-11.22, 4.319, 18.999], [-11.227, 5.767, 18.994], [-12.474, 6.51, 18.939], [-12.489, 7.946, 19.073], [-13.725, 8.652, 18.781], [-13.703, 10.088, 18.764], [-8.765, 4.338, 18.849], [-8.763, 5.786, 18.708], [-10.002, 6.513, 18.844], [-10.024, 7.959, 18.848], [-11.241, 8.681, 19.12], [-11.226, 10.118, 19.226], [-9.142, -1.351, 16.375], [-11.87, -0.256, 16.365], [-4.62, -0.691, 16.295], [-7.174, 0.65, 16.253], [-9.766, 1.79, 16.451], [-12.306, 3.197, 16.327], [-0.057, -0.14, 16.316], [-2.592, 1.217, 16.442], [-5.226, 2.635, 16.331], [-7.843, 3.802, 16.323], [-0.524, 3.253, 16.264], [-3.147, 4.383, 16.373], [-10.102, 3.427, 14.002], [-11.456, -1.804, 14.002], [-5.52, 4.149, 14.002], [-6.873, -1.082, 14.002], [-9.477, 0.18, 14.002], [-12.081, 1.443, 14.002], [-0.937, 4.87, 14.002], [-2.291, -0.361, 14.002], [-4.895, 0.902, 14.002], [-7.498, 2.165, 14.002], [-0.312, 1.623, 14.002], [-2.916, 2.886, 14.002], [-9.789, 1.804, 11.628], [-12.393, 3.066, 11.628], [-5.207, 2.525, 11.628], [-7.811, 3.788, 11.628], [-9.165, -1.443, 11.628], [-11.768, -0.18, 11.628], [-0.625, 3.247, 11.628], [-3.228, 4.51, 11.628], [-4.582, -0.722, 11.628], [-7.186, 0.541, 11.628], [0.0, 0.0, 11.628], [-2.604, 1.263, 11.628], [-9.477, 0.18, 9.242], [-12.081, 1.443, 9.242], [-4.895, 0.902, 9.242], [-7.498, 2.165, 9.242], [-10.102, 3.427, 9.242], [-11.456, -1.804, 9.242], [-0.312, 1.623, 9.242], [-2.916, 2.886, 9.242], [-5.52, 4.149, 9.242], [-6.873, -1.082, 9.242], [-0.937, 4.87, 9.242], [-2.291, -0.361, 9.242], [-9.165, -1.443, 7.0], [-11.768, -0.18, 7.0], [-4.582, -0.722, 7.0], [-7.186, 0.541, 7.0], [-9.789, 1.804, 7.0], [-12.393, 3.066, 7.0], [0.0, 0.0, 7.0], [-2.604, 1.263, 7.0], [-5.207, 2.525, 7.0], [-7.811, 3.788, 7.0], [-0.625, 3.247, 7.0], [-3.228, 4.51, 7.0]]}, "structure_after_dft": {"cell_A": [[-1.25, 6.494, 0.0], [-13.747, -2.165, 0.0], [0.0, 0.0, 26.226]], "symbols": ["B", "N", "B", "N", "B", "N", "B", "N", "B", "N", "B", "N", "B", "N", "B", "N", "B", "N", "B", "N", "B", "N", "B", "N", "B", "N", "B", "N", "B", "N", "B", "N", "B", "N", "Nb", "Nb", "Nb", "Nb", "Nb", "Nb", "Nb", "Nb", "Nb", "Nb", "Nb", "Nb", "Nb", "Nb", "Nb", "Nb", "Nb", "Nb", "Nb", "Nb", "Nb", "Nb", "Nb", "Nb", "Nb", "Nb", "Nb", "Nb", "Nb", "Nb", "Nb", "Nb", "Nb", "Nb", "Nb", "Nb", "Nb", "Nb", "Nb", "Nb", "Nb", "Nb", "Nb", "Nb", "Nb", "Nb", "Nb", "Nb", "Nb", "Nb", "Nb", "Nb", "Nb", "Nb", "Nb", "Nb", "Nb", "Nb", "Nb", "Nb"], "positions_A": [[-21.167, 4.3, 18.398], [-21.187, 5.776, 18.477], [-22.474, 6.508, 18.502], [-22.469, 7.96, 18.634], [-18.647, 4.325, 18.558], [-18.645, 5.777, 18.725], [-19.919, 6.476, 18.688], [-19.925, 7.905, 18.71], [-21.178, 8.639, 18.348], [-21.147, 10.101, 18.551], [-16.17, 4.348, 18.566], [-16.18, 5.802, 18.548], [-17.411, 6.535, 18.682], [-17.419, 7.987, 18.753], [-18.683, 8.658, 18.87], [-18.657, 10.08, 18.765], [-13.591, 4.368, 18.4], [-13.604, 5.826, 18.656], [-14.874, 6.518, 18.414], [-14.914, 7.967, 18.595], [-16.164, 8.718, 18.488], [-16.14, 10.181, 18.578], [-11.15, 4.318, 19.044], [-11.155, 5.758, 19.05], [-12.392, 6.514, 18.94], [-12.413, 7.951, 19.107], [-13.648, 8.661, 18.821], [-13.63, 10.091, 18.778], [-8.698, 4.337, 18.888], [-8.697, 5.778, 18.725], [-9.931, 6.503, 18.874], [-9.948, 7.951, 18.891], [-11.166, 8.678, 19.152], [-11.156, 10.113, 19.252], [-9.149, -1.385, 16.308], [-11.774, -0.277, 16.311], [-4.637, -0.706, 16.24], [-7.201, 0.668, 16.253], [-9.773, 1.777, 16.362], [-12.272, 3.176, 16.281], [0.015, -0.12, 16.254], [-2.597, 1.242, 16.358], [-5.198, 2.676, 16.288], [-7.825, 3.77, 16.292], [-0.511, 3.278, 16.211], [-3.17, 4.478, 16.446], [-10.102, 3.427, 13.993], [-11.456, -1.804, 13.993], [-5.52, 4.149, 13.993], [-6.873, -1.082, 13.993], [-9.477, 0.18, 13.993], [-12.081, 1.443, 13.993], [-0.937, 4.87, 13.993], [-2.291, -0.361, 13.993], [-4.895, 0.902, 13.993], [-7.498, 2.165, 13.993], [-0.312, 1.623, 13.993], [-2.916, 2.886, 13.993], [-9.789, 1.804, 11.673], [-12.393, 3.066, 11.673], [-5.207, 2.525, 11.673], [-7.811, 3.788, 11.673], [-9.165, -1.443, 11.673], [-11.768, -0.18, 11.673], [-0.625, 3.247, 11.673], [-3.228, 4.51, 11.673], [-4.582, -0.722, 11.673], [-7.186, 0.541, 11.673], [0.0, 0.0, 11.673], [-2.604, 1.263, 11.673], [-9.477, 0.18, 9.337], [-12.081, 1.443, 9.337], [-4.895, 0.902, 9.337], [-7.498, 2.165, 9.337], [-10.102, 3.427, 9.337], [-11.456, -1.804, 9.337], [-0.312, 1.623, 9.337], [-2.916, 2.886, 9.337], [-5.52, 4.149, 9.337], [-6.873, -1.082, 9.337], [-0.937, 4.87, 9.337], [-2.291, -0.361, 9.337], [-9.165, -1.443, 7.099], [-11.768, -0.18, 7.099], [-4.582, -0.722, 7.099], [-7.186, 0.541, 7.099], [-9.789, 1.804, 7.099], [-12.393, 3.066, 7.099], [0.0, 0.0, 7.099], [-2.604, 1.263, 7.099], [-5.207, 2.525, 7.099], [-7.811, 3.788, 7.099], [-0.625, 3.247, 7.099], [-3.228, 4.51, 7.099]]}}], "notes_on_the_results": {"notes": ["in the first cell, the atoms of the sheet's lowest plane lie from 2.08 to 3.04 Å over the contact's top plane, and the barriers are means over places that differ by up to 0.37 eV", "in the second cell, the atoms of the sheet's lowest plane lie from 2.05 to 2.95 Å over the contact's top plane, and the barriers are means over places that differ by up to 0.32 eV", "some of the sheet's atoms lie about a bond's length from the contact's, so mixed states may lie in its gap"]}, "run_times": ["starting structure from the learned potential PET-MAD, 2 runs (82 to 94 atoms): 73 to 96 s each on 16 vCPUs (AMD EPYC).", "r²SCAN+rVV10 relaxation in our DFT code, 2 runs (82 to 94 atoms): 689 to 725 s each on 16 vCPUs (AMD EPYC).", "r²SCAN+rVV10 single point in our DFT code, 2 runs (82 to 94 atoms): 60 to 77 s each on 60 vCPUs (AMD EPYC).", "r²SCAN+rVV10 single points on the whole and its two parts in our DFT code, 2 runs (82 to 94 atoms): 145 to 218 s each on 16 vCPUs (AMD EPYC)."]}